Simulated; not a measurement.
{"formula": "LaAgSnSe3", "space_group": "Cmcm", "property": "band gap", "method": {"name": "HSE06, without phonons or spin–orbit coupling, but for the values that name the coupling", "program": "dft", "known_error": "In our tests on 80 compounds of Cu or Ag, HSE06 missed the measured gap by 0.35 eV on average, and was usually too narrow."}, "notes": ["HSE06's band edges were sought on its k-mesh, at points where the ground state's bands lie at or near their edges, and where its own levels pointed to a narrower gap. So a place that symmetry doesn't fix is usually taken from those bands, and is only rough.", "The change that spin–orbit coupling makes to the gap is from HSE06 made self-consistent with it.", "Coordinates of k are in the reciprocal axes of the conventional cell."], "values": {"band_gap_eV": 1.68, "gap_type": "indirect", "valence_top_at": "near k = (0.17, 0, 0)", "conduction_bottom_at": "zone-boundary point k = (0.5, 0.5, 0)", "least_direct_gap_eV": 2.16, "least_direct_gap_at": "Γ", "band_gap_with_spin_orbit_eV": 1.63, "least_direct_gap_with_spin_orbit_eV": 2.1}, "structure": {"cell": {"a": 4.206, "b": 13.524, "c": 11.108}, "sites": [["Ag", "4c", 0, 0.4759, 0.25], ["La", "4a", 0, 0, 0], ["Sn", "4c", 0, 0.7624, 0.25], ["Se", "4c", 0, 0.0978, 0.25], ["Se", "8f", 0, 0.3516, 0.0696]], "relaxed_in": "r²SCAN+rVV10", "starting_structure": "a calculated one from the Open Quantum Materials Database"}, "ground_state": {"method": "r²SCAN+rVV10", "program": "dft", "energy_above_hull_meV_per_atom": 126, "band_gap_eV": 1.34, "band_gap_with_spin_orbit_eV": 1.3, "magnetic_order": "none"}, "run_times": {"this_property": ["HSE06 single point with band energies, 2 runs (12 atoms): 10 s (12 k-points, bands at 2 k-points) and 35 s (81 k-points, bands at 8 k-points) on 16 vCPUs (AMD EPYC).", "HSE06+SOC single point with band energies (12 atoms, 12 k-points, bands at 2 k-points): 82 s on 32 vCPUs (Intel Xeon).", "Together these used 56 vCPU-minutes."]}}